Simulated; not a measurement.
{"formula": "ZnPSeS2", "space_group": "C2/m", "property": "spin–orbit splittings at the band edges", "method": {"name": "r²SCAN with spin–orbit coupling", "program": "dft", "known_error": "In our tests on 11 semiconductors with no atom heavier than tellurium, r²SCAN's split-off energies were typically 5% under the measured ones (in Carrier and Wei, arXiv:cond-mat/0403409), while its gaps are usually too narrow, and its spin splittings have had only one test against measurement (Sakano et al., arXiv:1205.3005)."}, "notes": ["The bands, and so the gap, were made self-consistent with spin–orbit coupling, with no atom moved.", "The crystal has an inversion, which with time reversal keeps every level twofold, so no band's spins are split.", "Coordinates of k are in the reciprocal axes of the conventional cell.", "The remaining notes are on the crystal's structure and ground state.", "The gap in r²SCAN+rVV10 is typically 20 to 30% too narrow, by our tests."], "structure": {"cell": {"a": 6.109, "b": 10.396, "c": 6.917, "beta": 106.89}, "sites": [["Zn", "4g", 0, 0.1693, 0], ["P", "4i", 0.4376, 0, 0.8336], ["Se", "4i", 0.2464, 0, 0.2564], ["S", "8j", 0.2442, 0.3345, 0.2394]], "relaxed_in": "r²SCAN+rVV10", "starting_structure": "a calculated one, made by putting other elements into a structure from the Materials Project or the Crystallography Open Database and relaxing it with the learned potential PET-OMat"}, "values": {"r²SCAN_gap_without_the_coupling_eV": 2.19, "r²SCAN_gap_with_the_coupling_eV": 2.18, "valence_top_at": "near k = (0.35, 1, −0.4)", "conduction_bottom_at": "Γ", "valence_spin_splitting_meV": 0, "valence_spin_splitting_coefficient_α_eV_Å": 0, "conduction_spin_splitting_meV": 0, "conduction_spin_splitting_coefficient_α_eV_Å": 0}, "ground_state": {"method": "r²SCAN+rVV10", "program": "dft", "energy_above_hull_meV_per_atom": 5, "magnetic_order": "none"}, "notes_on_the_results": {"notes": ["Without the coupling, neither edge is a threefold level that lies clear of the other bands, so no split-off energy is given."]}, "run_times": {"this_property": ["r²SCAN single point, 2 runs (10 atoms): 10 s (48 k-points) and 18 s (180 k-points) on 4 vCPUs (AMD EPYC).", "r²SCAN single point with band energies (10 atoms, 48 k-points, bands at 98 k-points): 8 s on 16 vCPUs (AMD EPYC).", "r²SCAN single point with band energies, 3 runs (10 atoms, 48 k-points): from 10 s (bands at 33 k-points) to 13 s (bands at 27 k-points) on 4 vCPUs (AMD EPYC), summing to 33 s.", "r²SCAN+SOC single point with band energies (10 atoms, 48 k-points, with a search for the band edges over many further k-points): 13 s on 16 vCPUs (Intel Xeon).", "Together these used 9.7 vCPU-minutes."]}}